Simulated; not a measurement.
{"formula": "RbTiO(AsO4)", "space_group": "Pna2_1", "property": "the electronic and static permittivities, Born charges and optical vibrations at Γ", "method": {"name": "the dielectric response, starting from the crystal as relaxed in r²SCAN+D3", "program": "our DFT code", "run_in": "r²SCAN+D3", "as_run": ["Our DFT code calculated the response to a field and the vibrations at Γ by perturbation theory in r²SCAN+D3, for the relaxed crystal."], "by_quantity": ["birefringence: r²SCAN+D3, of the electrons alone, at long wavelengths; in size", "refractive index: r²SCAN+D3, of the electrons alone, at long wavelengths"], "in_general": "Perturbation theory gives the electronic permittivity and, except in most magnets, the Born charges. Where it can't take the ground state's functional, another stands in. Harmonic vibrations give the ions' part. Against measurements, r²SCAN's electronic permittivity was typically 5% off (HSE06's 2%), at worst 31% high or 66% low, and the top frequency 3%. Across 120 crystals, r²SCAN's static permittivity was typically 4% off below 20, and 21% above. Our DFT code gives the electrons' response and force constants. A repeat uses VASP. Our own scripts take slopes where runs give only forces or Berry phases, impose symmetry and sum rules, find the modes, and apply Gonze and Lee's formulas."}, "notes": ["Our DFT code calculated the response to a field and the vibrations at Γ by perturbation theory in r²SCAN+D3, for the relaxed crystal."], "structure": {"cell": {"a": 13.216, "b": 6.673, "c": 10.719}, "sites": [["Rb", "4a", 0.1099, 0.1907, 0], ["Rb", "4a", 0.117, 0.7822, 0.2459], ["Ti", "4a", 0.1275, 0.5049, 0.5673], ["Ti", "4a", 0.2468, 0.7646, 0.8185], ["As", "4a", 0.0008, 0.3299, 0.3132], ["As", "4a", 0.1797, 0.0073, 0.5605], ["O", "4a", 0.0092, 0.5389, 0.679], ["O", "4a", 0.012, 0.4929, 0.4301], ["O", "4a", 0.0998, 0.8239, 0.8349], ["O", "4a", 0.1053, 0.1868, 0.2933], ["O", "4a", 0.1062, 0.2064, 0.593], ["O", "4a", 0.1093, 0.8059, 0.5235], ["O", "4a", 0.2175, 0.5626, 0.6836], ["O", "4a", 0.2177, 0.4506, 0.4339], ["O", "4a", 0.24, 0.5445, 0.939], ["O", "4a", 0.2427, 0.4629, 0.1825]], "relaxed_in": "r²SCAN+D3", "starting_structure": "a measured one from the Crystallography Open Database"}, "values": {"electronic_permittivity": 3.6, "static_permittivity": 19.3, "refractive_index": 1.896, "birefringence": 0.112, "lowest_optical_vibration_at_Γ_in_cm⁻¹": 40, "highest_vibration_at_Γ_without_the_longitudinal_shift_in_cm⁻¹": 939, "highest_vibration_at_Γ_with_the_longitudinal_shift_in_cm⁻¹": 941}, "notes_on_the_results": {"notes": ["Electronic permittivity ε∞, with the ions held: 3.43 along a, 3.50 along b and 3.86 along c, with a mean of 3.60. Well below the gap and above the vibrations, the mean gives a refractive index of 1.896, and the birefringence is 0.112.", "Born charges in e, as means over directions, with their range over an element's sites: Rb +1.28, Ti +5.68 to +6.01, As +3.89 to +3.97, O −2.82 to −1.96.", "Static permittivity, with the ions free and the cell held: 13.0 along a, 15.8 along b and 29.1 along c, with a mean of 19.3. Of the 15.7 that the ions add to the mean, 2.14 comes from the vibration at 169 cm⁻¹ (kinetic energy 46% Ti, 39% O and 12% As) and 1.67 from that at 218 cm⁻¹ (61% O, 20% Ti and 19% As). The lowest vibration that adds 0.1 or more is at 40 cm⁻¹ (36% Rb, 35% O, 15% As and 15% Ti), and adds 0.52. The polar vibrations' mean frequency, weighted by what each adds and taken over inverse squares, is 128 cm⁻¹.", "Optical vibrations at Γ, without the longitudinal shift, run from 40 to 939 cm⁻¹, and number 189. The lowest one's kinetic energy is 36% Rb, 35% O, 15% As and 15% Ti, and the highest one's 86% O and 11% As. With the field that a long polar wave brings, the highest frequency in any direction is 941 cm⁻¹."]}, "run_times": {"this_calculation": ["Our DFT code, r²SCAN+D3 DFPT Γ-point phonons, permittivity and Born charges with their ground state (64 atoms, 12 k-points, further k-points of its own for the field's response): 16 min on 16 vCPUs (Intel Xeon)."]}}